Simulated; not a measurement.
{"title": "Diffusion of Co through C49 TiSi₂, by Si vacancies", "series": ["Co in silicides, on a non-metal's site", "Guests in C49 TiSi₂, on the Si site"], "method": "Plane-wave PAW DFT in our DFT code, in a neutral periodic cell of the ideal crystal, of fixed size, at 0 K, with no zero-point energy or spin–orbit coupling. The learned potential PET-OMat-S 1.0 proposed starting structures, and gives none of the values. r²SCAN relaxed them with quicker settings: a 2×2×2 k-mesh, a smearing of 0.2 eV, coarser grids, larger cores for a host's late metals, and plane waves that fade out around 390 eV. r²SCAN's energies are single points at those structures, on a 5×5×5 mesh (interpolated from a coarser one) with that cutoff at 510 eV and a search for lower electronic and magnetic states, and are extrapolated from a smearing of 0.1 eV to none. PBEsol, RPBE and optB86b-vdW gave single points on the coarse mesh, with spin only where r²SCAN has moments and with those structures stretched to each one's own lattice, and take r²SCAN's correction for the mesh.", "search": "The potential found 42 forms and tried 90 paths between them. r²SCAN then made 22 relaxations, screened the saddles that could matter by single points, and made 9 climbing-image elastic bands, from bent starts. No saddle's vibrations were calculated. The search allows one vacancy, within 4.8 Å of the guest, and at most one host atom on a wrong site, so it leaves out clusters of vacancies. This is diffusion through the perfect lattice, while in a real film grain boundaries are often much faster.", "definitions": "The migration barrier is the highest saddle of the lowest path found on which the guest can travel without end, over the defect's lowest form. The pair has to travel as a whole, so the vacancy must also get round the guest, or leave it and come back. A binding energy is positive where the two attract. The activation energies are the highest saddle over the lone guest on its site, with and without the cost of making the vacancy, and hold at low temperature while few guests are paired. But where a vacancy costs less than the binding energy, most guests on these sites are paired in equilibrium, so the one with equilibrium vacancies counts from the pair, and equals the migration barrier. Clusters aren't allowed for. A guest that prefers another sort of site has to pay that difference too. A removed host atom goes to a reservoir at either of two limits. Each is where the host meets that pure element (hexagonal close-packed Ti; diamond-cubic Si) or, if that comes first, where the other element's vacancies cost nothing. Each method has its own limits, which are named as in r²SCAN. These are outer bounds, which ignore antisites, the host's other compounds and any that the guest would form. A relaxation volume is by how much the defect would swell the crystal at a fixed shape (which the bulk modulus also assumes), and directions are on the conventional cell's three axes.", "known_errors": "Against measurements, the main method's activation energies with equilibrium vacancies, taken at a pure element's chemical potential or midway between the two and not at these records' narrower limits, were 51% off on average (2.25 eV, and at worst 101% too high, for Mo in MoSi₂) for 10 cases in TiC, ZrC, NbC, NiAl, MoSi₂, TiSi₂, CoSi₂ and TiN, and 9 were too high. That misses our mark for the values. The other functionals erred alike. The cell's size and the search's limits explain a part. The rest, which wasn't tested, is probably that real samples are off stoichiometry, and diffuse by clusters of defects or along boundaries. So diffusion in a real film may be many decades faster. The barrier wasn't checked apart from the other terms. In tests, a final mesh 1.6 times as dense moved 9 barriers by 0.01 eV on average (0.4% of their size, and 0.03 eV at most), and 21 vacancies' formation energies by 0.03 eV on average (1.4% of their size, and 0.13 eV at most). Cells of twice the size moved 14 barriers by 0.09 eV on average (3.0% of their size, and 0.39 eV at most), and 12 vacancies' formation energies by 0.07 eV on average (2.3% of their size, and 0.29 eV at most). VASP in our DFT code's place moved 7 barriers by 0.01 eV on average (0.3% of their size, and 0.02 eV at most), and 4 vacancies' formation energies by 0.01 eV on average (0.3% of their size, and 0.02 eV at most). The search can miss a lower path or form. Of 53 routes that a test searched again, twice as hard and with other potentials, 4 ended with a saddle or a resting form over 0.1 eV lower, and 2 with one that much higher, by up to 23% of the barrier. Binding energies are less sure in proportion. The denser mesh moved 7 of them by 0.03 eV on average (9% of their size, and 0.06 eV at most), and the larger cells moved 10 by 0.04 eV (10%, and 0.14 eV at most).", "host": {"name": "C49 TiSi₂", "structure": "ZrSi₂ type (C49)", "space_group": "Cmcm (63)", "r²SCAN lattice constants, Å": [3.527, 13.514, 3.565], "r²SCAN bulk modulus, GPa": 139, "supercell": "120 sites, at least 13.2 Å from their images", "formation energy, eV per atom": {"r²SCAN": -0.55, "PBEsol": -0.67, "RPBE": -0.52, "optB86b-vdW": -0.57}, "r²SCAN mean Bader charges, e": {"Ti": 1.25, "Si": -0.62}, "r²SCAN chemical potentials, in eV from the pure elements'": {"Ti-rich (where Si vacancies cost nothing)": {"Ti": -0.25, "Si": -0.7}, "Si-rich": {"Ti": -1.66, "Si": 0.0}}}, "values": {"migration barrier, eV": {"r²SCAN": 1.01, "PBEsol": 1.26, "RPBE": 1.14, "optB86b-vdW": 1.16}, "vacancy's formation energy, eV": {"against pure Si": {"r²SCAN": 0.7, "PBEsol": 1.14, "RPBE": 0.69, "optB86b-vdW": 0.88}, "Ti-rich (where Si vacancies cost nothing)": {"r²SCAN": 0.0, "PBEsol": 0.14, "RPBE": 0.0, "optB86b-vdW": 0.03}, "Si-rich": {"r²SCAN": 0.7, "PBEsol": 1.14, "RPBE": 0.69, "optB86b-vdW": 0.88}}, "activation energy with equilibrium vacancies, eV": {"Ti-rich (where Si vacancies cost nothing)": {"r²SCAN": 1.19, "PBEsol": 1.57, "RPBE": 1.31, "optB86b-vdW": 1.37}, "Si-rich": {"r²SCAN": 1.9, "PBEsol": 2.58, "RPBE": 2.0, "optB86b-vdW": 2.21}}, "binding energy of the lowest pair, eV": {"r²SCAN": -0.18, "PBEsol": -0.18, "RPBE": -0.17, "optB86b-vdW": -0.17}, "activation energy at a fixed concentration of vacancies, eV": {"r²SCAN": 1.19, "PBEsol": 1.44, "RPBE": 1.31, "optB86b-vdW": 1.33}, "the path's highest hop that moves the guest": {"in which": "the guest moves 2.48 Å", "its top over the lowest pair, eV": {"r²SCAN": 1.01, "PBEsol": 1.26, "RPBE": 1.14, "optB86b-vdW": 1.16}}, "directions": "That barrier is for travel within the (0 1 0) plane or any equivalent. A vacancy that goes further than 4.8 Å from the guest wasn't tried, and might open more directions at that barrier.", "migration barrier in all three dimensions (an upper bound), eV": {"r²SCAN": 2.17, "PBEsol": 2.53, "RPBE": 2.27, "optB86b-vdW": 2.39}, "agreement": "r²SCAN, PBEsol, RPBE and optB86b-vdW put the migration barrier from 1.01 to 1.26 eV, a spread of 25% of r²SCAN's value."}, "rates": {"about": "Each is log₁₀ of a rate in s⁻¹, as ν exp(−E/kT) with that functional's energy. ν is 2 THz, the frequency in a sine-shaped well of the limiting hop's r²SCAN height, length and mass. That leaves out the entropy and the number of equivalent hops, which can add two or more decades, and an error of 0.1 eV is 0.75 decades at 400 °C.", "one pair's passages over the highest saddle": {"100 °C": {"r²SCAN": -1.4, "PBEsol": -4.7, "RPBE": -3.1, "optB86b-vdW": -3.4}, "400 °C": {"r²SCAN": 4.7, "PBEsol": 2.9, "RPBE": 3.8, "optB86b-vdW": 3.6}, "800 °C": {"r²SCAN": 7.5, "PBEsol": 6.4, "RPBE": 6.9, "optB86b-vdW": 6.8}}}, "the lowest form, in r²SCAN": {"form": "The guest is on a site of Si, 0.35 Å from its centre. Empty site: Si (4.5 Å from the guest).", "guest's nearest atoms' distances, Å": {"Si": [2.39, 2.41, 2.41, 2.42, 2.6, 2.67], "Ti": [2.5, 2.55, 2.94, 2.95]}, "guest's Bader charge, e": -0.47, "guest's Bader volume, Å³": 12.9, "guest's moment, μB": 0.85, "relaxation volume, Å³": -6.5, "atoms around the guest (x y z from it, Å)": "Si 1.67 0.35 1.68; Si 1.66 0.35 -1.71; Si -1.67 0.35 -1.71; Si -1.69 0.32 1.70; Ti 0.00 -1.67 1.86; Ti -0.01 -1.68 -1.92; Si 1.67 -1.99 -0.02; Si -1.69 -2.06 -0.01; Ti -1.78 2.34 -0.02; Ti 1.78 2.35 -0.02; Si -0.01 2.83 1.75; Si -0.01 2.84 -1.79"}, "the highest saddle, in r²SCAN": {"on a hop in which": "the guest moves 2.48 Å", "guest's nearest atoms' distances, Å": {"Si": [2.47, 2.49, 2.56, 2.6, 2.91, 2.93, 3.12], "Ti": [2.55, 2.58, 3.12, 3.12]}, "guest's Bader charge, e": -0.1, "guest's Bader volume, Å³": 14.2, "guest's moment, μB": 1.64, "relaxation volume, Å³": -6.5, "atoms around the guest (x y z from it, Å)": "Si -2.18 0.01 1.16; Si 1.16 0.04 -2.20; Ti -0.58 -2.10 1.33; Si 1.19 -2.22 -0.49; Ti 1.33 2.13 -0.60; Si -0.45 2.27 1.20; Si 2.88 0.01 -0.44; Si -0.42 0.01 2.90; Si -2.19 0.03 -2.22; Ti -0.52 -1.99 -2.35; Ti -2.31 2.04 -0.53; Si -2.24 -2.52 -0.53; Si -0.51 2.56 -2.30"}, "path": {"about": "Energies here are r²SCAN's with the quicker settings, over form A, which is the lowest with the final ones. These hops can be repeated without end, and each round advances the guest by 1.78 Å along [0 0 1] on average.", "forms": {"A": {"energy, eV": 0.0, "form": "The guest is on a site of Si, 0.35 Å from its centre. Empty site: Si (4.5 Å from the guest)."}, "B": {"energy, eV": 0.25, "form": "The guest is on a site of Si, 0.37 Å from its centre. Empty site: Si (4.5 Å from the guest)."}, "C": {"energy, eV": 0.27, "form": "The guest is on a site of Si, 0.33 Å from its centre. Empty site: Si (3.4 Å from the guest)."}, "D": {"energy, eV": 0.71, "form": "The guest is on a site of Si, 0.25 Å from its centre. Empty site: Si (2.5 Å from the guest)."}}, "hops": [{"from": "B", "to": "C", "in which": "an atom of Si moves 1.79 Å", "top, eV": 0.56}, {"from": "C", "to": "D", "in which": "an atom of Si moves 2.68 Å", "top, eV": 0.99}, {"from": "D", "to": "D", "in which": "the guest moves 2.48 Å", "top, eV": 1.01}, {"from": "D", "to": "C", "in which": "an atom of Si moves 2.68 Å", "top, eV": 0.99}, {"from": "C", "to": "B", "in which": "an atom of Si moves 1.79 Å", "top, eV": 0.56}]}, "run_times": ["r²SCAN relaxation of the perfect supercell, in our DFT code (120 atoms): 64 s on 16 vCPUs (AMD EPYC).", "r²SCAN single points at the full cutoff, on the fine mesh with a search for lower electronic states, and on the coarse mesh, in our DFT code, 8 runs (119 to 120 atoms): 31 to 41 s each on one H100.", "single points in PBEsol, RPBE, optB86b-vdW, in our DFT code, 4 runs (119 to 120 atoms): 9 to 89 s each on one H100.", "relaxations of a reference crystal or molecule in each functional, in our DFT code, 8 runs (2 to 8 atoms): 6 to 86 s each on 8 vCPUs (AMD EPYC).", "a search for forms and paths with the learned potential PET-OMat-S 1.0, which only proposes structures (119 atoms): 1,019 s on 8 vCPUs (AMD EPYC).", "a stretch of the search for the lowest path, which is many r²SCAN relaxations and elastic bands, in our DFT code (119 atoms): 584 s on one H100.", "a search for single sites' forms with the learned potential PET-OMat-S 1.0, which only proposes structures, 2 runs (119 to 120 atoms): 107 to 196 s each on 4 vCPUs (Intel Xeon).", "r²SCAN relaxations of one site, in our DFT code, 2 runs (119 to 120 atoms): 323 to 405 s each on 8 vCPUs (AMD EPYC)."]}